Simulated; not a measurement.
{"formula": "Mg6Rh5Ir", "space_group": "Immm", "property": "orbital make-up of the electronic states", "method": {"name": "r²SCAN, with Löwdin's projections of the states", "program": "our DFT code", "known_error": "In our tests on 61 crystals, our DFT code and VASP agreed within 0.05 eV on a centre and 1 point on a share nine times in ten, but another choice of orbitals often changes a share by 10 to 60% of itself, and typically moves a centre by 0.1 eV, or by 0.3 for an early metal's d and 0.7 for a metal's p."}, "notes": ["Our DFT code projects the states on free atoms' orbitals, made orthogonal by Löwdin's method, and our own script averages over energy, so counts and shares are approximate.", "A shell's centre is the mean energy of the middle 80% of its filled states, over all its element's atoms, and its marks are the means around their 10% and 90% points. Its count includes its share of the bonds, so a formally empty shell has one too.", "Energies are from the Fermi level, and states are counted down to −12 eV. A shell may have gaps between its marks, so its centre is a mean and needn't be a level. Weight in a distant band can pull a mark far out, and the centre too.", "Densities of states are of both spins, and are converged to about 5%, except beside narrow peaks and in dips. Those at the Fermi level are averaged over about 0.1 eV, so beside a steep edge they take in its tail.", "The rest of the states lies in shells that aren't named, such as most elements' outer s, or in no orbital, as between the atoms. Most metals' empty p shells aren't projected on, so their neighbours' counts and shares take in part of that weight.", "These states are calculated without spin–orbit coupling, which would split Ir 5d."], "structure": {"cell": {"a": 4.371, "b": 6.178, "c": 13.113}, "sites": [["Mg", "4g", 0, 0.2492, 0], ["Mg", "8l", 0, 0.2504, 0.3331], ["Rh", "2b", 0, 0.5, 0.5], ["Rh", "4i", 0, 0, 0.1672], ["Rh", "4j", 0.5, 0, 0.334], ["Ir", "2c", 0.5, 0.5, 0]], "relaxed_in": "r²SCAN", "starting_structure": "a calculated one from the Alexandria database"}, "values": {"filled_shells": {"Rh 4d": {"electrons_per_atom": 8.8, "centre_eV": -1.72, "lower_mark_eV": -3.3, "upper_mark_eV": -0.5}, "Ir 5d": {"electrons_per_atom": 8.6, "centre_eV": -1.87, "lower_mark_eV": -3.5, "upper_mark_eV": -0.5}}, "states_at_the_fermi_level_per_eV_per_atom": 0.48, "mean_states_per_eV_per_atom_in_ranges_from_the_fermi_level": {"−1.5 to 0 eV": 1.52, "−0.3 to 0 eV": 0.84, "0 to 0.3 eV": 0.4, "0 to 1.5 eV": 0.27}, "shares_at_the_fermi_level_percent": {"Rh 4d": 55, "Ir 5d": 12, "the rest": 33}, "states_at_the_fermi_level_per_eV_per_atom_of_its_element": {"Rh 4d": 0.63, "Ir 5d": 0.71}}, "ground_state": {"method": "r²SCAN", "program": "our DFT code", "energy_above_hull_meV_per_atom": 16, "magnetic_order": "none"}, "notes_on_the_results": {"notes": ["Within 1.5 eV of the Fermi level the density of states, per eV and atom and averaged over about 0.1 eV, is highest (2.32) at −0.90 eV. It stays above half of that from −1.68 to −0.28 eV, which reaches beyond those 1.5 eV. Within 1.5 eV of the Fermi level it is lowest (0.13) at +1.30 eV."]}, "run_times": {"this_property": ["Our DFT code, r²SCAN single point with density of states (12 atoms, 9×9×9 k-mesh, 16×16×16 k-mesh for the density of states): 53 s on 16 vCPUs (AMD EPYC)."]}}